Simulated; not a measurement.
{"film": "amorphous In–Ga–Zn oxide (In:Ga:Zn = 3:1:2)", "defect": "an oxygen vacancy", "method": "Plane-wave PAW DFT in VASP 6.6.1, with the potentials In_d, Ga_d_GW, Zn, O and H, at 450 eV, in a periodic amorphous cell of about 72 metal atoms, made self-consistent at the one k-point (¼, ¼, ¼). Each run begins with a rough one in PBEsol, which in a charged cell gives a BRMIX warning, as it starts from neutral atoms. Every run is a single point at a structure that r²SCAN relaxed in our DFT code, in a cell that a learned potential had quenched. A defect's structure is a minimum from a search about one site. It needn't be the lowest there, nor its charge the stable one. The cell has one defect for about 100 O, and a uniform background cancels any charge. Its O are matched to the perfect film's by the least movement, which also names any vacant site, and a distance from the defect is from the nearest of that site and its H. The O K edge is the absorption of X-rays by one O's 1s electron, in the dipole approximation, as the mean of three polarisations. The cell is made self-consistent, without spin, with a whole 1s electron or half of one taken from that O and from the cell, in the meta-GGA r²SCAN or LAK. With that density held, the empty levels are found at four special k-points. A line's energy is its level, plus the cost in total energy of the whole hole in the same functional, plus one constant for each method, which puts crystalline ZnO's highest peak at 537.6 eV, the median of seven published spectra, which span 1.1 eV. Lines are Gaussians, 1 eV wide at half height, and there are no vibrations or excitations of a second electron. Everything is for 528 to 548 eV. The edge is where the cross-section first reaches 0.25 Mb, the mean energy is weighted by it, and a peak is a maximum that stands out by 3% of the highest. An initial-state shift is the depth of r²SCAN's 1s level with no hole, less the mean in the perfect cell. For that, the levels of the half of the atoms that lie furthest from the defect are aligned with the perfect cell's. The O is the hydroxyl's, or at a vacancy the one within 4 Å whose level the vacancy changes most, up or down. It's compared with the O at the same site of the perfect film. A film's spectrum would be the mean over all its O. The initial-state shifts aren't corrected for the charged defect's periodic images or background. In, Ga and Zn count as bonded to O within 2.65, 2.35 and 2.5 Å, and to H within 2.45, 2.2 and 2.25, and H to O within 1.3.", "film's_making": "The film is modelled by 7 cubic, periodic and stoichiometric cells of 168 atoms, with no surface and no hydrogen of their own. A learned potential cooled each from a melt, at 10 K/ps from 1,900 to 700 K, at no pressure. 1 more of this film's cells was dropped for beginning to crystallise. r²SCAN relaxed the cells to zero pressure, though a cube keeps a shear stress of about 1 GPa, and aged them: it put a vacancy (neutral, and +2) or a proton at each O, or a hydride beside each metal atom, relaxed, undid that and relaxed again, and kept any form that was over 0.04 eV lower with no O–O or metal–metal bond. A wider search can still find lower ones. A sputtered or ALD film isn't made so, and its structure may differ.", "known_errors": "At three sites in r²SCAN with a whole hole, a 3×3×3 mesh in place of the four k-points changed the cross-section by 1% on average, and moved the edge and peaks by at most 0.1 eV, though a faint peak can come or go. No larger cell was tried, and no second code has repeated a spectrum.", "lab_check": "Six measured peaks of crystalline β-Ga₂O₃, In₂O₃ and Mg(OH)₂ were compared with our nearest ones. On the scale that we had fixed beforehand, from the highest peaks of ZnO and MgO, r²SCAN's with a whole hole were 1.0 eV off on average, or 30% of the peaks' spacing, which misses our bar of 15%. That matched different peaks of MgO, so after seeing the spectra we set the scale here on ZnO alone. On it the miss is 0.5 eV (15%) with a whole hole in either functional, which is no fresh test. Half a hole does as well on the oxides, but gives no separate first peak in the hydroxide. The heights weren't checked, and we found no measured spectrum of a film like these or of a defect.", "series": "O K edges: oxygen vacancies in amorphous In–Ga–Zn oxide (In:Ga:Zn = 3:1:2)", "cell": {"name": "cell 6, site 90", "atoms_with_no_defect": "In36 Ga12 Zn24 O96", "side_Å": 12.86, "film's_density_g/cm³": 6.19}, "charge": "+2", "metals_about_the_vacant_site_in_the_perfect_film": "In3", "atoms_within_4_Å_of_the_defect_or_described_below,_by_their_numbers_in_this_cell,_xyz_in_Å": "the vacant site: 0.00 0.00 0.00; O 150: -1.79 1.67 0.09; In 26: 0.05 2.44 0.53; In 2: -1.84 0.69 -1.68; O 132: -2.13 -1.38 -0.76; O 126: 1.09 2.28 -1.30; O 149: 2.99 0.25 -0.12; In 9: 2.47 -1.62 -0.67; O 117: -0.36 0.41 -3.11; Zn 63: -0.91 -2.84 -1.24; Zn 65: 1.58 1.07 -2.86; O 159: 1.02 -3.06 -1.34; O 130: 1.85 2.43 1.72; O 111: 2.31 -0.85 -2.66; Zn 57: 2.97 2.24 -0.43; O 78: 2.57 -2.58 1.12; Ga 40: -3.44 -1.63 0.54; O 102: 2.71 -0.06 2.76; O 161: -1.31 0.93 3.53", "O": "atom 117", "is": "the most changed O within 4 Å", "neighbours_(and_how_many_O_each_metal_has)": "Ga at 1.88 Å (5 O), Zn at 2.07 Å (5 O), In at 2.08 Å (5 O), Zn at 2.27 Å (5 O)", "from_the_defect_Å": 3.16, "in_the_perfect_film": "Ga at 1.92 Å (5 O), Zn at 2.07 Å (4 O), In at 2.14 Å (5 O), Zn at 2.22 Å (5 O)", "moved_from_there_Å": 0.3, "initial-state_shift_in_r²SCAN_eV": 0.09, "of_which_the_change_from_the_perfect_film_eV": -0.31, "absorption_in_the_perfect_film": {"cross-section_in_Mb_at_every_0.5_eV_from_528_eV": {"r²SCAN, whole hole": "0.00 0.00 0.00 0.00 0.00 0.01 0.05 0.14 0.27 0.35 0.48 0.67 0.93 1.21 1.35 1.26 0.98 0.78 0.77 0.76 0.63 0.55 0.56 0.61 0.62 0.56 0.49 0.43 0.38 0.33 0.27 0.24 0.25 0.26 0.27 0.30 0.34 0.34 0.32 0.29 0.27", "r²SCAN, half a hole": "0.00 0.00 0.00 0.00 0.01 0.03 0.10 0.19 0.28 0.37 0.47 0.58 0.76 1.02 1.42 1.46 1.15 1.02 1.07 0.96 0.79 0.74 0.79 0.82 0.81 0.75 0.65 0.57 0.48 0.38 0.33 0.32 0.31 0.30 0.33 0.37 0.38 0.37 0.33 0.30 0.31", "LAK, whole hole": "0.00 0.00 0.00 0.00 0.00 0.02 0.06 0.16 0.26 0.34 0.47 0.68 0.94 1.20 1.33 1.23 0.94 0.76 0.75 0.72 0.60 0.53 0.53 0.57 0.59 0.54 0.47 0.41 0.36 0.32 0.27 0.24 0.24 0.25 0.26 0.29 0.34 0.34 0.31 0.28 0.27"}, "peaks_in_eV_(and_Mb)": {"r²SCAN, whole hole": "535.1 (1.35), 539.8 (0.62), 546.2 (0.35)", "r²SCAN, half a hole": "535.3 (1.51), 539.6 (0.82), 545.9 (0.38)", "LAK, whole hole": "535.0 (1.33), 539.9 (0.60), 546.2 (0.35)"}, "edge_eV": {"r²SCAN, whole hole": 531.93, "r²SCAN, half a hole": 531.81, "LAK, whole hole": 531.91}, "mean_energy_eV": {"r²SCAN, whole hole": 538.18, "r²SCAN, half a hole": 538.41, "LAK, whole hole": 538.15}}, "absorption_with_the_defect": {"cross-section_in_Mb_at_every_0.5_eV_from_528_eV": {"r²SCAN, whole hole": "0.00 0.00 0.00 0.00 0.01 0.03 0.11 0.23 0.34 0.41 0.55 0.75 0.98 1.14 1.11 0.91 0.79 0.70 0.61 0.52 0.45 0.44 0.49 0.53 0.61 0.69 0.67 0.57 0.51 0.48 0.44 0.41 0.42 0.44 0.46 0.50 0.50 0.45 0.37 0.31 0.29", "r²SCAN, half a hole": "0.00 0.00 0.00 0.00 0.02 0.06 0.15 0.26 0.33 0.42 0.53 0.68 0.93 1.19 1.25 1.12 0.93 0.85 0.78 0.65 0.56 0.56 0.57 0.61 0.72 0.83 0.81 0.73 0.66 0.58 0.52 0.51 0.51 0.51 0.56 0.61 0.59 0.51 0.41 0.37 0.38", "LAK, whole hole": "0.00 0.00 0.00 0.00 0.01 0.06 0.15 0.25 0.32 0.40 0.55 0.75 0.98 1.13 1.07 0.87 0.76 0.68 0.58 0.49 0.42 0.42 0.46 0.50 0.59 0.66 0.64 0.56 0.50 0.48 0.43 0.40 0.39 0.41 0.43 0.47 0.49 0.45 0.38 0.31 0.29"}, "peaks_in_eV_(and_Mb)": {"r²SCAN, whole hole": "534.7 (1.16), 540.7 (0.70), 545.8 (0.51)", "r²SCAN, half a hole": "534.8 (1.26), 540.6 (0.84), 545.6 (0.61)", "LAK, whole hole": "534.6 (1.14), 540.6 (0.66), 545.9 (0.49)"}, "edge_eV": {"r²SCAN, whole hole": 531.56, "r²SCAN, half a hole": 531.44, "LAK, whole hole": 531.48}, "mean_energy_eV": {"r²SCAN, whole hole": 538.79, "r²SCAN, half a hole": 538.99, "LAK, whole hole": 538.75}}, "change_from_the_perfect_film_eV": {"edge": {"r²SCAN, whole hole": -0.36, "r²SCAN, half a hole": -0.37, "LAK, whole hole": -0.43}, "mean energy": {"r²SCAN, whole hole": 0.61, "r²SCAN, half a hole": 0.58, "LAK, whole hole": 0.6}}, "run_times": ["r²SCAN ground state, with core levels and field gradients, in VASP, 2 runs (167 to 168 atoms): 448 to 914 s each on 16 vCPUs (AMD EPYC, Intel Xeon).", "r²SCAN single point with a core hole, and its absorption at that density, in VASP, 2 runs (167 to 168 atoms): 1,903 to 2,348 s each on 16 vCPUs (AMD EPYC, Intel Xeon).", "r²SCAN single point with half a core hole, and its absorption at that density, in VASP, 2 runs (167 to 168 atoms): 1,384 to 2,782 s each on 16 vCPUs (AMD EPYC, Intel Xeon).", "LAK single point with a core hole, and its absorption at that density, in VASP, 2 runs (167 to 168 atoms): 2,826 to 2,966 s each on 16 vCPUs (Intel Xeon).", "LAK ground state, with core levels and field gradients, in VASP, 2 runs (167 to 168 atoms): 551 to 958 s each on 16 vCPUs (AMD EPYC)."]}